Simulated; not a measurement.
{"formula": "AuN2Te", "space_group": "P-1", "property": "Seebeck coefficient against doping and temperature", "of": {"carriers": "electrons"}, "method": {"name": "Boltzmann equation at a constant relaxation time, on r²SCAN's bands with spin–orbit coupling and without rVV10", "program": "The DFT code and BoltzTraP2 26.3.1", "known_error": "In our tests on 18 doped crystals with gaps under 1 eV in r²SCAN, it missed 76 measured coefficients by 24 μV/K in the median, and nine in ten by under 100. Our checks add no k-points between the lines that a note describes, so a value can occasionally be off by several times what they show, above all where many bands cross near an edge, as in a supercell."}, "notes": ["Each mass is that of one parabolic band with as many electrons and the same conductivity or Seebeck coefficient. Those are of the electrons alone, and count the undoped crystal's own among them.", "While one sign of carrier conducts, the coefficient depends on how the relaxation time changes with energy, and not on its length. The second set of values has scattering in proportion to the density of states, which in doped crystals missed measurements by more, nearly always falling short, and sometimes had the wrong sign.", "The highest power factor is sought among the dopings of 10¹⁷ to 10²¹ per cm³ that give the coefficient the carriers' own sign, and leave the Fermi level within 0.5 eV of the gap.", "Doping only moves the Fermi level in the static crystal's bands, which is crude at 10²¹ per cm³. Phonon drag and polarons are left out, and whether the crystal can be so doped or so heated isn't calculated.", "The remaining notes are on the crystal's structure and ground state.", "Without spin–orbit coupling, a narrow gap in r²SCAN+rVV10 of a compound of Sb, Te, Hg or Tl can be too wide as well as too narrow.", "With spin–orbit coupling a gap in r²SCAN+rVV10 is usually too narrow, so it needn't be nearer the real one than the gap without."], "caution": "Some of these results are doubtful; see the notes after them.", "values": {"net_doping_per_cm3": [1e+18, 1e+19, 1e+20, 1e+21], "seebeck_coefficient_microvolt_per_K": {"300 K": [-626, -428, -234, -71], "600 K": [-690, -503, -305, -118], "900 K": [-226, -499, -340, -144]}, "seebeck_coefficient_with_scattering_by_density_of_states_microvolt_per_K": {"300 K": [-591, -394, -204, -49], "600 K": [-647, -478, -282, -112], "900 K": [102, -424, -329, -147]}, "seebeck_coefficient_by_axis_microvolt_per_K": {"best conducting": {"300 K": [-628, -430, -236, -74], "600 K": [-697, -506, -309, -122], "900 K": [-342, -515, -343, -147]}, "second": {"300 K": [-621, -423, -227, -51], "600 K": [-648, -483, -285, -91], "900 K": [185, -388, -316, -122]}, "third": {"300 K": [-566, -368, -175, -32], "600 K": [-636, -440, -244, -62], "900 K": [-513, -470, -281, -89]}}, "conductivity_over_relaxation_time_1e18_per_ohm_m_s": {"300 K": [0.036, 0.36, 3.6, 33], "600 K": [0.034, 0.34, 3.4, 32], "900 K": [0.12, 0.34, 3.2, 30]}, "conductivity_over_relaxation_time_by_axis_1e18_per_ohm_m_s": {"best conducting": {"300 K": [0.091, 0.91, 9.1, 87], "600 K": [0.089, 0.88, 8.8, 84], "900 K": [0.28, 0.89, 8.4, 81]}, "second": {"300 K": [0.015, 0.15, 1.5, 12], "600 K": [0.013, 0.13, 1.3, 10], "900 K": [0.08, 0.12, 1.1, 8.9]}, "third": {"300 K": [0.0013, 0.013, 0.11, 0.51], "600 K": [0.00078, 0.0077, 0.072, 0.42], "900 K": [0.0015, 0.0057, 0.052, 0.35]}}, "undoped_seebeck_coefficient_microvolt_per_K": {"600 K": -100, "900 K": -92}, "undoped_seebeck_coefficient_with_scattering_by_density_of_states_microvolt_per_K": {"600 K": 334, "900 K": 221}, "undoped_seebeck_coefficient_by_axis_microvolt_per_K": {"best conducting": {"600 K": -275, "900 K": -226}, "second": {"600 K": 389, "900 K": 292}, "third": {"600 K": -668, "900 K": -484}}, "undoped_conductivity_over_relaxation_time_1e18_per_ohm_m_s": {"600 K": 0.0052, "900 K": 0.11}, "undoped_conductivity_over_relaxation_time_by_axis_1e18_per_ohm_m_s": {"best conducting": {"600 K": 0.011, "900 K": 0.25}, "second": {"600 K": 0.0042, "900 K": 0.089}, "third": {"600 K": 7.2e-05, "900 K": 0.0012}}, "undoped_carriers_of_each_sign_per_cm3": {"600 K": 8.2e+16, "900 K": 1.9e+18}, "fermi_level_above_the_conduction_band_bottom_eV": {"300 K": [-0.12, -0.06, 0.0, 0.12], "600 K": [-0.3, -0.18, -0.06, 0.11], "900 K": [-0.43, -0.31, -0.13, 0.09]}, "conductivity_mass_in_electron_masses": {"300 K": [0.79, 0.79, 0.79, 0.85], "600 K": [0.83, 0.83, 0.84, 0.89], "900 K": [0.88, 0.88, 0.89, 0.94]}, "seebeck_mass_in_electron_masses": {"300 K": [2.8, 2.8, 2.8, 2.4], "600 K": [2.5, 2.5, 2.5, 2.2], "900 K": [2.2, 2.2, 2.2, 1.9]}, "highest_power_factor_over_relaxation_time_1e10_W_per_m_K2_s": {"300 K": 23, "600 K": 49, "900 K": 65}, "doping_at_that_power_factor_per_cm3": {"300 K": 3e+20, "600 K": 5e+20, "900 K": 7e+20}, "seebeck_coefficient_at_that_power_factor_microvolt_per_K": {"300 K": -155, "600 K": -166, "900 K": -177}, "gap_of_these_bands_eV": 0.81}, "structure": {"cell": {"a": 3.938, "b": 6.424, "c": 8.273, "alpha": 80.98, "beta": 91.47, "gamma": 93.13}, "sites": [["Au", "1a", 0, 0, 0], ["Au", "1e", 0.5, 0.5, 0], ["N", "2i", -0.1069, 0.3185, 0.399], ["N", "2i", 0.0883, 0.2103, 0.38], ["Te", "2i", 0.4918, 0.7968, 0.1756]], "relaxed_in": "r²SCAN+rVV10", "starting_structure": "a calculated one from the Alexandria database"}, "ground_state": {"method": "r²SCAN+rVV10", "program": "dft", "energy_above_hull_meV_per_atom": 64, "magnetic_order": "none"}, "notes_on_the_results": {"notes": ["The undoped crystal's own electrons and holes change the coefficient by 10 μV/K or more up to 10¹⁸ per cm³ at 600 K and up to 10¹⁹ at 900 K, and the second set's often at heavier doping and lower temperature too. Those values hang on the gap, and on giving electrons and holes the same relaxation time. r²SCAN usually makes a gap too narrow. HSE06 gives these bands a gap of 1.13 eV.", "The bands have a gap of 0.81 eV, against a gap of 1.14 eV without spin–orbit coupling.", "Within 0.3 eV of their bottom, the conduction bands have minima at a point near k = (−0.26, 0.05, 0.1) (2 valleys). Here k is in the reciprocal axes of the conventional cell. Valleys with a barrier of under 15 meV between them count as one. Where two bands cross, the interpolation can make the crossing look like a valley.", "The sums count the calculated bands' states within 1.2 eV of the band edges, with BoltzTraP2's limit on the Fermi function's argument (fd._FD_XMAX) set to 60. For the second set, our script finds the mean squared velocity at each energy in bins of 0.005 meV, on up to eight randomly shifted k-meshes.", "BoltzTraP2 interpolated the bands from 1,267 k-points that symmetry leaves distinct, and misses further points near the edges by about 1 meV. The crystal's lattice planes lie up to 8.2 Å apart, so each k-point near a band edge was put on a line of 16 across the zone, at right angles to those planes. As a check, the sums were repeated with lines of half as many, and with a Fourier series that is smoother from one line to the next, each time with other random shifts. That changes the given tables of Seebeck coefficients and conductivities by 1% or less, with a coefficient's size taken as at least 86 μV/K and at most 500.", "The undoped values hang on the gap, and the coefficient above all on the assumption that electrons and holes have the same relaxation time. At 600 and 900 K the two sets disagree even in its sign, so the bands alone don't settle it. At 600 K they hold only for a perfect crystal, since a real one's defects can outnumber so few carriers. At 300 K so few carriers cross the gap that they aren't given.", "The values without an axis are for grains of all orientations side by side. In so low a symmetry the axes are the conductivity's principal ones, which are found anew at each doping and temperature. It can conduct under 5% as well along the third as it does at best, so the coefficient there is of little use, and a few carriers of the other sign can set it.", "The remaining notes are on the crystal's structure and ground state.", "The crystal's relaxation moved far from the starting structure."]}, "run_times": {"this_property": ["r²SCAN single point, 2 runs (8 atoms): 10 s (48 k-points) and 21 s (192 k-points) on 4 vCPUs (AMD EPYC).", "r²SCAN single point with band energies (8 atoms, 48 k-points, bands at 188 k-points): 10 s on 16 vCPUs (AMD EPYC).", "r²SCAN single point with band energies, 2 runs (8 atoms, 48 k-points): 13 s (bands at 67 k-points) and 16 s (bands at 60 k-points) on 4 vCPUs (AMD EPYC).", "r²SCAN+SOC single point with band energies, 3 runs (8 atoms, 48 k-points): from 25 s (bands at 311 k-points) to 32 s (bands at 98 k-points) on 16 vCPUs, summing to 83 s.", "r²SCAN+SOC single point with band energies, 3 runs (8 atoms, 48 k-points): from 2.0 min (bands at 213 k-points) to 2.3 min (bands at 212 k-points) on 4 vCPUs (Intel Xeon), summing to 6.4 min.", "BoltzTraP2, band interpolation and Boltzmann transport, 3 runs (8 atoms, 4 bands): from 12 s (847 irreducible k-points) to 14 s (1,267 irreducible k-points) on 4 vCPUs (AMD EPYC), summing to 40 s.", "BoltzTraP2, band interpolation and search for valleys (8 atoms, 4 bands, 636 irreducible k-points): 6 s on 4 vCPUs (AMD EPYC).", "Together these used 57 vCPU-minutes."]}}